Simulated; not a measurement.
{"formula": "Ba3TaAs3O", "space_group": "Pnma", "property": "surface energy and band edges", "of": {"face": "(0 1 1)", "termination": "BaAs, with BaAs at 0.48 Å and TaO at 1.54 Å beneath it as cut"}, "method": {"name": "r²SCAN+rVV10 on a slab, with HSE06 for the band edges that are marked so", "program": "dft", "known_error": "In our tests on ten faces, ionisation energies were on average 0.4 eV off in HSE06 and 0.8 in r²SCAN, and up to 1.1 and 1.7 too low (MgO), and seven faces' affinities 0.3 and 0.4 eV off on average, and up to 0.9 and 1.2; the surface energy is untested."}, "notes": ["The band edges are the crystal's own, and leave out the face's states in the gap.", "The cut breaks 13.6 Ba–As (3.22 to 3.55 Å) bonds per nm², for the two new faces together.", "The slab is bare and stoichiometric. A learned potential (PET-OMat) chose its cut and starting positions, from which r²SCAN+rVV10 relaxed it, with its middle held. A reconstruction may have been missed.", "The values leave out spin–orbit coupling.", "The remaining notes are on the crystal's structure and ground state.", "The gap in r²SCAN+rVV10 is typically 20 to 30% too narrow, by our tests."], "structure": {"cell": {"a": 6.747, "b": 11.113, "c": 13.498}, "sites": [["Ba", "4c", 0.2228, 0.25, 0.1267], ["Ba", "8d", 0.2433, 0.546, 0.3681], ["Ta", "4c", 0.162, 0.25, 0.545], ["As", "4c", 0.2238, 0.25, 0.3656], ["As", "8d", 0.2355, 0.5558, 0.1169], ["O", "4c", 0.3864, 0.25, 0.9464]], "relaxed_in": "r²SCAN+rVV10", "starting_structure": "a measured one from the Crystallography Open Database", "slab": {"atoms": 96, "thickness_A": 25.7, "surface_cell": {"a": 6.75, "b": 17.48, "gamma": 90.0}}}, "values": {"surface_energy_J_per_m2": 0.76, "ionisation_energy_eV": 3.62, "electron_affinity_eV": 2.29, "ionisation_energy_hse06_eV": 3.75, "electron_affinity_hse06_eV": 2.11, "gap_at_face_eV": 1.14, "filled_surface_states_above_valence_top_eV": 0.19, "tensile_surface_stress_averaged_over_directions_N_per_m": 0.7, "outer_atoms_move_out_from_slab_middle_A": {"Ba": -0.28, "As": 0.02}}, "ground_state": {"method": "r²SCAN+rVV10", "program": "dft", "energy_above_hull_meV_per_atom": 0, "magnetic_order": "none"}, "run_times": {"this_property": ["The learned potential PET-OMat, first guess at the structure, which DFT may not use (32 atoms): 16 s on 4 vCPUs (AMD EPYC).", "The learned potential PET-OMat, screening and relaxations of candidate slabs, 3 runs (at most 128 atoms): from 51 s (1 face) to 7.6 min (13 faces) on 16 vCPUs, summing to 11 min.", "r²SCAN+rVV10 relaxation in a fixed cell, 6 runs (cell with vacuum): from 35 s (32 atoms, 6 k-points, 6 steps) to 77 s (96 atoms, 3 k-points, 7 steps) on 16 vCPUs, summing to 5.4 min.", "r²SCAN+rVV10 single point, 4 runs (32 atoms): from 25 s (2 k-points, cell with vacuum) to 39 s (6 k-points, cell with vacuum) on 4 vCPUs (AMD EPYC), summing to 2.1 min.", "r²SCAN+rVV10 single point, 8 runs: from 10 s (32 atoms, 18 k-points) to 68 s (96 atoms, 6 k-points, cell with vacuum) on 16 vCPUs (AMD EPYC), summing to 4.2 min.", "r²SCAN+rVV10 single point with band energies, 5 runs: from 16 s (32 atoms, 16 k-points, bands at 1 k-point) to 3.0 min (96 atoms, 6 k-points, bands at 14 k-points, cell with vacuum) on 16 vCPUs (AMD EPYC), summing to 6.6 min.", "HSE06 single point with band energies (32 atoms, 4 k-points, bands at 3 k-points): 27 s on 32 vCPUs (AMD EPYC).", "HSE06 single point, 3 runs (cell with vacuum): from 32 s (32 atoms, 2 k-points) to 2.0 min (64 atoms, 2 k-points) on 16 vCPUs (AMD EPYC), summing to 3.4 min.", "Together these used 8.5 vCPU-hours.", "These runs were for 3 cuts of its faces together."]}}